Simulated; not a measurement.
{"formula": "Cu4TiTe4", "space_group": "I-42m", "property": "lattice thermal conductivity", "of": {"temperature_K": 300}, "method": {"name": "the phonons' Boltzmann equation with three-phonon, four-phonon and isotope scattering, and wave-like tunnelling between branches, on forces from r²SCAN", "program": "The DFT code, phono3py 4.13 and FourPhonon 1.3, with our own scripts for the force constants", "known_error": "In our test of r²SCAN near 300 K on 44 crystals that are bonded in three dimensions, it lay typically 13% above single crystals' measured values and 50% above polycrystals', and one in ten was off by a factor of 2."}, "notes": ["The crystal is taken as perfectly ordered, and any mixing of its elements on one kind of site, as in a solid solution, would usually lower the conductivity, and greatly if their masses differ widely.", "The conductivity is a mean over directions, for the perfect lattice as it is at 0 K, whether or not that survives to this temperature.", "The force constants were fitted to the forces in 132 randomly displaced supercells, with Born charges found by perturbation theory with r²SCAN.", "The strongest bonds set the cubic forces' share, which says little of a loosely held atom.", "The carriers' medians are weighted by the heat that each mode carries, and that of the free path needn't be the product of the other two. These medians follow whichever modes still carry the heat, so more scattering can raise them.", "Branches are counted from the lowest at each wavevector.", "The phonons' mesh has 1,210 wavevectors, and a listed mode's share of the heat is that of all its equivalent wavevectors together. The modes nearest Γ also stand for the longer waves that the mesh misses, so their shares, and those of the lowest frequencies, depend on the mesh.", "Tunnelling between branches is in the conductivity, and is left out of the shares of the heat and of the medians.", "An element's sites are numbered in the order in which the structure lists them.", "Wavevectors q are in the reciprocal axes of the conventional cell.", "The values leave out spin–orbit coupling.", "The remaining notes are on the crystal's structure and ground state.", "r²SCAN puts Cu's and Ag's filled d levels too high, so such a compound's gap is typically 0.6 to 1.1 eV too narrow, and can close."], "values": {"conductivity_W_per_m_K": 3.8, "conductivity_by_axis_W_per_m_K": {"a": 4.0, "b": 4.0, "c": 3.4}, "isotopically_pure_conductivity_W_per_m_K": 3.8, "conductivity_in_100_nm_grains_W_per_m_K": 2.0, "conductivity_by_axis_within_one_100_nm_grain_W_per_m_K": {"a": 2.1, "b": 2.1, "c": 1.8}, "frequency_below_which_heat_is_carried_in_100_nm_grains_cm-1": {"50%": 41, "90%": 75}, "percent_of_heat_by_the_lowest_three_branches_in_100_nm_grains": 79, "lattice_thermal_diffusivity_mm2_per_s": 2.3, "isochoric_heat_capacity_MJ_per_m3_K": 1.67, "heat_carriers": {"median_free_path_nm": 82, "median_speed_km_per_s": 1.9, "median_lifetime_ps": 43, "percent_of_heat_capacity_that_carries_half_the_heat": 0.68}, "frequency_below_which_heat_is_carried_cm-1": {"50%": 29, "90%": 62}, "percent_of_heat_by_frequency_cm-1": {"0 to 20": 30, "20 to 30": 20, "30 to 40": 17, "40 to 50": 15, "50 to 60": 6, "60 to 70": 4, "70 to 80": 2, "over 80": 5}, "percent_of_heat_by_branch": {"1": 38, "2": 33, "3": 17, "4": 2, "5": 2, "6": 2, "7 to 27": 5}, "modes_that_carry_the_most_heat": [{"branch": 1, "at": "q = (1/11, 0, 0)", "equivalent_wavevectors": 4, "frequency_cm-1": 12, "speed_km_per_s": 2.2, "lifetime_ps": 260, "percent_of_heat": 4.0}, {"branch": 1, "at": "q = (1/11, 0, 1/5)", "equivalent_wavevectors": 8, "frequency_cm-1": 14, "speed_km_per_s": 1.8, "lifetime_ps": 220, "percent_of_heat": 3.9}, {"branch": 3, "at": "q = (1/11, 0, 0)", "equivalent_wavevectors": 4, "frequency_cm-1": 18, "speed_km_per_s": 3.5, "lifetime_ps": 96, "percent_of_heat": 3.7}, {"branch": 2, "at": "q = (1/11, 0, 0)", "equivalent_wavevectors": 4, "frequency_cm-1": 12, "speed_km_per_s": 2.4, "lifetime_ps": 210, "percent_of_heat": 3.6}, {"branch": 2, "at": "q = (1/11, 0, 1/5)", "equivalent_wavevectors": 8, "frequency_cm-1": 18, "speed_km_per_s": 2.3, "lifetime_ps": 96, "percent_of_heat": 2.8}, {"branch": 1, "at": "q = (1/11, 1/11, 0)", "equivalent_wavevectors": 4, "frequency_cm-1": 13, "speed_km_per_s": 1.8, "lifetime_ps": 340, "percent_of_heat": 2.8}, {"branch": 1, "at": "q = (1/11, 1/11, 1/5)", "equivalent_wavevectors": 8, "frequency_cm-1": 18, "speed_km_per_s": 1.9, "lifetime_ps": 120, "percent_of_heat": 2.1}, {"branch": 1, "at": "q = (2/11, 1/11, 1/5)", "equivalent_wavevectors": 16, "frequency_cm-1": 24, "speed_km_per_s": 1.8, "lifetime_ps": 77, "percent_of_heat": 2.1}], "heat_capacity_weighted_anharmonic_linewidth_percent_of_frequency": 2.0, "cubic_forces_at_classical_thermal_displacements_percent_of_harmonic": 21, "four_phonon_percent_of_heat_carrying_phonons_scattering": 10, "tunnelling_percent_of_conductivity": 2}, "structure": {"cell": {"a": 5.959, "c": 12.052}, "sites": [["Cu", "4c", 0, 0.5, 0], ["Cu", "4e", 0, 0, 0.2367], ["Ti", "2a", 0, 0, 0], ["Te", "8i", 0.2426, 0.2426, 0.3745]], "relaxed_in": "r²SCAN", "starting_structure": "a calculated one, made by putting other elements into a structure from the Materials Project or the Crystallography Open Database and relaxing it with the learned potential PET-OMat"}, "ground_state": {"method": "r²SCAN", "program": "dft", "energy_above_hull_meV_per_atom": 0, "magnetic_order": "none"}, "notes_on_the_results": {"notes": ["The conductivity would be 12% higher without four-phonon scattering, and 1% lower in the relaxation-time approximation.", "Our own correction for the longest sound waves, which phono3py's mesh samples poorly, gives 13% of the conductivity.", "The grains' walls are taken to scatter every phonon. The conductivity in grains includes 0.08 W/(m K) of tunnelling, which was calculated again with the walls' scattering added to the modes' widths. The values by axis within one grain include tunnelling.", "By the fitted force constants, the lowest optical mode at Γ is 63 cm⁻¹, with 64% of its kinetic energy on Te and 36% on Cu (19% on Cu2 and 17% on Cu1); and the lowest mode of the waves that double the cell, at q = (1/2, 1/2, 0), is 42 cm⁻¹, with 65% of its kinetic energy on Te and 35% on Cu (19% on Cu1 and 16% on Cu2). A mode can be low because its atoms are heavy, so these shares needn't show which atom is held most loosely.", "A separate calculation of its harmonic spectrum, by frozen waves, found no imaginary mode at its own wavevectors."]}, "run_times": {"this_property": ["Drawing of randomly displaced supercells: 1 s on 4 vCPUs (Intel Xeon).", "r²SCAN single point, 29 runs: from 9 s (36 atoms, 12 k-points) to 49 s (45 atoms, 9 k-points) on 16 vCPUs, summing to 10 min.", "r²SCAN single point, 107 runs: from 13 s (27 atoms, 9 k-points) to 2.7 min (45 atoms, 12 k-points) on 4 vCPUs, summing to 83 min.", "r²SCAN DFPT permittivity and Born charges with their ground state (9 atoms, 147 k-points, further k-points of its own for the field's response): 2.0 min on 4 vCPUs (Intel Xeon 6975P-C).", "phono3py and FourPhonon, phonon Boltzmann transport with three-phonon scattering and randomly sampled four-phonon processes, after a fit of force constants to given forces (9 atoms, 1,210 three-phonon q-points): 3.5 min on 16 vCPUs (Intel Xeon).", "Together these used 9.3 vCPU-hours."]}}